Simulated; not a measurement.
{"formula": "SrY3Ru", "space_group": "P6_3/mmc", "property": "magnetic ground state among collinear orders", "method": {"name": "r²SCAN", "program": "dft", "known_error": "On metals with no moment on V to Ni or in an f shell in our tests, it told rightly whether a magnet has a net moment or is an antiferromagnet in 4 of 7, gave moments to 7 of 18 that have no magnetic order, and made weak magnets' moments several times too large. Its competing phases and elements may have used any of our builds. Put on one zero, their energies agreed within 0.13 meV per atom in nine of ten, but about one magnetic run in fifty ended in another state."}, "notes": ["The moments are spins alone, and a site's is that within a sphere whose radius is about 0.4 of its atom's shortest bond.", "The polarisation is averaged over about 0.1 eV."], "caution": "Some of these results are doubtful; see the notes after them.", "structure": {"cell": {"a": 7.774, "c": 6.267}, "sites": [["Sr", "2c", "1/3", "2/3", 0.25], ["Y", "6h", 0.8339, 0.6678, 0.25], ["Ru", "2a", 0, 0, 0]], "relaxed_in": "r²SCAN", "starting_structure": "a calculated one from the Open Quantum Materials Database"}, "values": {"magnetic_order": "ferromagnetic", "kind_of_order_is_decided_in_this_method": false, "net_moment_μB_per_formula_unit": 0.89, "magnetisation_T": 0.063, "site_moments_μB": {"Sr": 0.08, "Y": 0.06, "Ru": -0.05}, "spin_polarisation_at_fermi_level_percent": 12, "list_of_orders": [{"order": "parallel spins", "energy_meV_per_magnetic_atom": 0}, {"order": "no moments", "energy_meV_per_magnetic_atom": 24}]}, "ground_state": {"method": "r²SCAN", "program": "dft", "energy_above_hull_meV_per_atom": 42}, "notes_on_the_results": {"notes": ["By their coarse meshes of k-points, the list's energies can be several meV off.", "The magnetic order is undecided, since a rougher run with opposed spins, which are slight within the atomic spheres, ended near or below parallel spins and wasn't followed up. The values are for the lowest of the other states. DFT often gives a metal weak moments that the real one lacks, so this one's may not be real.", "No state is clearly lower than this one, of those found from five collinear starts. The list's distances and energies, per Y or Ru atom, are from rougher runs with fewer k-points, on the structure relaxed from parallel spins. With the two compared states relaxed and with the full k-points, the best other state lies 22 meV per Y or Ru atom higher. Most of the moment lies outside the spheres of the atoms that count as magnetic, so these energies aren't couplings between those atoms' spins. One rougher run, whose opposed spins are slight within the atomic spheres, ended 0.5 meV per Y or Ru atom above parallel spins, and isn't counted among the other states. So parallel spins may lead by less or not at all."]}}